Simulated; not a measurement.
{"formula": "C11H13ClN2O2", "space_group": "P2_1", "property": "point defect", "of": {"defect": "N vacancy", "site": ["N", "2a", 0.1487, 0.1752, 0.6062]}, "method": {"name": "r²SCAN+rVV10 supercell at one k-point, searched from several starting structures in PBEsol, corrected for its size, and set against HSE06's band edges", "program": "VASP 6.6.1, with our DFT code for the band edges and the permittivity, our DFT code for the search for higher spins, and pydefect 0.10.1 for the correction", "known_error": "Seven anion vacancies' levels were 0.6 eV from measured ones on average; formation energies were 0.5 eV off for Schottky and Frenkel pairs, nearly all in halides, and a like calculation of neutral oxygen vacancies was 0.8 eV off."}, "notes": ["Charges from +3 to −1 were calculated, in a supercell of 116 atoms whose images lie 9.1 Å apart. There, at one mean-value k-point, away from Γ, VASP relaxed nine defect structures with PBEsol, and then, with r²SCAN+rVV10, the best at each charge that the defect held. A relaxation stops, often at its first step in the second functional, once it is predicted to gain under 4 meV more in the first or 8 meV in the second, and that gain is counted. One that runs out of steps may have up to 50 meV left. The size correction (after Kumagai and Oba) uses a static permittivity of 3.5 to 4.1 by axis.", "The remaining notes are on the crystal's structure and ground state.", "In a crystal of molecules, the gap in r²SCAN+rVV10 was typically 35 to 45% narrower than by G₀W₀ in our tests."], "caution": "Some of these results are doubtful; see the notes after them.", "values": {"host_band_gap_eV": 4.17, "stable_charges": [0, -1], "further_charges_may_be_stable": true, "transition_levels": [{"charges": "0/-1", "above_valence_band_eV": 3.1, "below_conduction_band_eV": 1.08}], "formation_energy_with_fermi_level_at_valence_band_top_eV": {"0": 2.67, "-1": 5.76}, "formation_energy_with_fermi_level_in_mid_gap_eV": 2.67, "growth_for_these_energies": {"chemical_potentials_from_elements_at_0_K_eV": {"N": -0.56}, "in_equilibrium_with": ["the phases into which the crystal would decompose, in its place", "elemental C", "solid CH₄ from the Materials Project", "solid H₂O from the Materials Project", "solid NH₃·H₂O"]}, "unpaired_electrons": {"0": 1, "-1": 0}, "capture_of_a_carrier": {"charge_before": -1, "captures": "hole", "zero_phonon_line_eV": 3.1, "relaxation_energy_eV": 0.72, "mean_phonon_energy_meV": null, "huang_rhys_factor": null, "classical_barrier_to_nonradiative_capture_eV": null, "emission_peak_if_radiative_eV": 2.37, "emission_width_at_300_K_eV": 0.67}}, "structure": {"cell": {"a": 7.394, "b": 5.247, "c": 14.329, "beta": 99.12}, "sites": [["C", "2a", 0.0016, 0, 0.3384], ["C", "2a", 0.0213, 0.7832, 0.3986], ["C", "2a", 0.1562, 0.1463, 0.3293], ["C", "2a", 0.188, 0.5172, 0.7023], ["C", "2a", 0.1899, 0.7095, 0.4492], ["C", "2a", 0.2738, 0.3148, 0.6666], ["C", "2a", 0.2721, 0.7167, 0.7703], ["C", "2a", 0.3089, 0.6305, 0.8737], ["C", "2a", 0.3237, 0.0728, 0.3791], ["C", "2a", 0.3408, 0.8577, 0.4383], ["C", "2a", 0.4406, 0.4081, 0.89], ["H", "2a", 0.0415, 0.7051, 0.8927], ["H", "2a", 0.079, 0.3917, 0.8775], ["H", "2a", 0.1545, 0.532, 0.9799], ["H", "2a", 0.1463, 0.312, 0.2837], ["H", "2a", 0.1787, 0.0233, 0.5677], ["H", "2a", 0.1825, 0.8834, 0.7663], ["H", "2a", 0.2031, 0.5415, 0.4938], ["H", "2a", 0.323, 0.8082, 0.1365], ["H", "2a", 0.3692, 0.7897, 0.917], ["H", "2a", 0.4035, 0.7816, 0.7535], ["H", "2a", 0.4163, 0.2605, 0.6793], ["H", "2a", 0.4451, 0.1823, 0.372], ["H", "2a", 0.4746, 0.8054, 0.4758], ["O", "2a", 0.4092, 0.2148, 0.9313], ["O", "2a", 0.4101, 0.9544, 0.1467], ["N", "2a", 0.1361, 0.5588, 0.9072], ["N", "2a", 0.1487, 0.1752, 0.6062], ["Cl", "2a", 0.111, 0.5607, 0.1247]], "relaxed_in": "r²SCAN+rVV10", "starting_structure": "a measured one from the Crystallography Open Database"}, "ground_state": {"method": "r²SCAN+rVV10", "program": "our DFT code", "energy_above_hull_meV_per_atom": 155, "magnetic_order": "none"}, "notes_on_the_results": {"notes": ["Aligned by the mean electrostatic potential, HSE06's valence-band top lies 0.34 eV below r²SCAN+rVV10's, and its conduction-band bottom 0.36 eV above r²SCAN+rVV10's, whose gap is 3.47 eV with the supercell's settings. Unless it is said below, a deep level stays put while those edges move, so its depth changes by that edge's shift.", "It isn't known whether the defect can turn positive.", "At a charge of 0, with one unpaired electron and 68% of the atoms' spin on one C, one H atom nearby moves 1.0 Å, and then has 1 C at 1.09 Å, while one other H atom moves 0.5 Å away from the site. At a charge of −1, one H atom nearby moves 1.2 Å, into the empty site, and then has 1 C at 1.09 Å.", "At a charge of +1 it or the atoms near it can rearrange, but the best such structure that was found seems to miss being stable by 0.45 eV (which isn't settled) where it comes nearest: its nearest H (at first 1.01 Å away) moves about 0.35 Å inwards, and one C and one H have formed a bond of 1.09 Å.", "By these energies the crystal can't form from Cl₂, H₂, N₂ and O₂ at 1000 K and 1 bar (−1.20 eV for Cl, −0.71 eV for H, −1.03 eV for N and −1.10 eV for O), so, of the growths that its competing phases allow, the one that needs the least of those gases is taken, whether or not it is the best. These energies put the crystal 155 meV per atom above its competing phases of other formulas, so it is taken as level with them, which narrows the chemical potentials' range or fixes them.", "Where a closed shell's last filled and first empty orbitals lay close in energy and were at least partly localised, our DFT code relaxed it in r²SCAN+rVV10 both without spin and as a triplet. For the charge of +1, where they lay 0.13 eV apart, the triplet puts a hole into the valence band, and so isn't counted as a state of the defect; its total energy is 0.36 eV lower than the closed shell's. With the true, wider gap the defect might hold such a triplet, so the spin at +1 is unsure in r²SCAN+rVV10. No state with opposed spins and no net moment was sought.", "For the charge of +1 the higher spin is passed over only for how its spread carriers are counted. With the true, wider gap the defect might hold them otherwise than in r²SCAN+rVV10, and that spin might then be the lower. So the energy at a charge of +1 turns on that, and isn't settled.", "At a charge of −1 the defect can capture a hole from the valence-band top, which frees 3.10 eV. The atoms then rearrange, by 2.9 amu^½ Å in mass-weighted distance, and give 0.72 eV to phonons, so the emission peaks at 2.37 eV. Of that relaxation, 0.15 eV is the correction for the cell's size, mostly for the ions' polarisation beyond it. The motion and its forces are only those within the cell. An atom moves by 1.5 Å or more, so that distance is too long if a like site lies nearer. By the forces that set off that motion, the phonons' mean energy is 110 meV, and so the Huang–Rhys factor is 6.6. That makes the band 0.66 eV wide at half its height in the cold, and 0.67 eV at 300 K. The two states' parabolas cross 1.9 eV up, which is the classical barrier to capture without light. Any error in HSE06's gap passes into these energies. One pair of parabolas doesn't describe so long a move, so the phonons' energy, the Huang–Rhys factor and the barrier can't be trusted. The hole is taken from its band's edge, though by this method it first traps itself in this crystal, by perhaps 0.27 eV, which would lower the zero-phonon line by as much. In our tests in GaN, this method's emission peaks were 0.15 to 0.9 eV too low.", "It didn't settle on every site, so a lower one may have been missed.", "These numbers aren't settled, and are only for information. With the Fermi level at the valence-band top, the formation energy came out at 3.12 eV at a charge of +1.", "No growth is in equilibrium with so unstable a crystal. Its own atoms' chemical potentials are on average 0.16 eV higher than those that are used, and one element's may be many times that, which would shift the formation energies, but not the levels.", "Only the nearest neighbours are listed, so longer bonds may be left out. HSE06 often makes so wide a gap too narrow, by a few tenths of an eV or, in the widest, by over 2 eV, so levels may lie further from one edge or both than is given, and one just inside the true gap may be missed. The edges' error also passes into the formation energies of charged states, and of those with a shallow or localised carrier."]}, "run_times": {"this_property": ["Our DFT code, r²SCAN single point, 2 runs (58 atoms): 9 s (18 k-points) and 27 s (80 k-points) on 16 vCPUs (Intel Xeon).", "Our DFT code, r²SCAN single point with band energies, 4 runs (58 atoms): from 13 s (18 k-points, bands at 12 k-points) to 22 s (18 k-points, bands at 55 k-points) on 16 vCPUs, summing to 71 s.", "Our DFT code, HSE06 single point with band energies (58 atoms, 12 k-points, bands at 3 k-points): 3.3 min on 16 vCPUs (Intel Xeon).", "Our DFT code, r²SCAN DFPT Γ-point phonons, permittivity and Born charges with their ground state (58 atoms, 18 k-points, further k-points of its own for the field's response): 6.6 min on 16 vCPUs (Intel Xeon).", "pydefect, finite-size charge corrections, 10 runs: 2 to 4 s each on 4 vCPUs, summing to 26 s.", "Our DFT code, r²SCAN+rVV10 relaxation of a supercell's atoms, to compare its spins, 2 runs (115 atoms, 1 k-point): 2.9 min (4 steps) and 24 min (spin-polarised, 13 steps) on 4 vCPUs (Intel Xeon).", "Its runs, timed or not, include those on the perfect crystal, and any on an element, but not those behind its hull of competing phases."]}}